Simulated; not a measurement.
{"formula": "CaTeO4", "space_group": "P2/c", "property": "refractive index and optical absorption", "method": {"name": "r²SCAN by independent particles, moved to HSE06's gap, without excitons, local fields, phonons or spin–orbit coupling", "program": "dft", "known_error": "In our tests on 54 crystals with direct gaps over 1.2 eV, it missed the refractive index measured below the gap by 3% on average, while Abbe numbers were about a quarter too high, and absorption near the edge was often only half the measured."}, "notes": ["If p, d or f levels of Te form a band edge, spin–orbit coupling mixes them, which can brighten a weak or forbidden transition, though not one that parity forbids, and can shrink the spread between polarisations.", "The onsets share the error of HSE06's gap. In our tests on 150 semiconductors to which it gave 1 to 4 eV, HSE06 missed the measured gap by 0.3 eV on average, and was up to about 1 eV too narrow in ionic ones.", "The remaining notes are on the crystal's structure and ground state.", "The gap in r²SCAN is typically 20 to 30% too narrow, by our tests."], "structure": {"cell": {"a": 5.188, "b": 5.836, "c": 5.226, "beta": 94.05}, "sites": [["Ca", "2e", 0, 0.177, 0.25], ["Te", "2f", 0.5, 0.6588, 0.25], ["O", "4g", 0.2549, 0.1363, 0.6213], ["O", "4g", 0.3016, 0.406, 0.0548]], "relaxed_in": "r²SCAN", "starting_structure": "a guess, made by putting other elements into another crystal's structure, and relaxing or resizing it with learned potentials"}, "values": {"refractive_index_at_long_wavelengths": 1.86, "electronic_permittivity": 3.44, "refractive_index_at_589_nm": 1.89, "refractive_index_at_589_nm_by_polarisation": {"at 22° from a": 1.86, "along b": 1.89, "at 26° from c": 1.93}, "birefringence_at_long_wavelengths": 0.063, "birefringence_at_589_nm": 0.07, "abbe_number": 35, "onset_of_direct_absorption_at_1_per_μm_eV": 4.29, "onset_above_band_gap_eV": 0.46, "onset_of_direct_absorption_at_10_per_μm_eV": 4.81, "direct_absorption_at_589_nm_per_μm": 0, "efficiency_of_an_ideal_solar_cell_0.5_μm_thick_by_direct_absorption_percent": 0.0}, "ground_state": {"method": "r²SCAN", "program": "dft", "energy_above_hull_meV_per_atom": 30, "magnetic_order": "none"}, "notes_on_the_results": {"notes": ["Every transition is moved up by 1.13 eV, which makes the least direct gap 3.83 eV, as in HSE06. That is also its band gap.", "The transition across r²SCAN's least direct gap, at Γ, is forbidden or nearly so: its Kane energy 2|p|²/m is under 0.01 eV. The first transition at that point whose mean Kane energy is 1 eV or more lies 0.45 eV higher.", "Direct absorption that is under 1 per μm, but can still matter in a thick piece, begins at the least direct gap of 3.83 eV.", "Some polarisation reaches 1 per μm at 4.08 eV, and at 4.44 eV all of them do, a spread of 0.36 eV. The first polarisation lies at 17° from a and the last at 27° from a, 44° apart.", "Up to 11 eV, the mean ε₂, smoothed by 0.1 eV, has a peak of 1.6 at 5.5 eV.", "The remaining notes are on the crystal's structure and ground state.", "The crystal lies 30 meV per atom above another structure of this formula, one from the Materials Project in space group Pbcn."]}, "run_times": {"this_property": ["HSE06 single point with band energies (12 atoms, 60 k-points, bands at 6 k-points): 15 s on 16 vCPUs (AMD EPYC).", "r²SCAN single point with independent-particle optics (12 atoms, 96 k-points, 48-point k-mesh for the optics, 96 bands, k·p interpolation between the k-points): 31 s on 4 vCPUs (AMD EPYC).", "r²SCAN single point with independent-particle optics (12 atoms, 96 k-points, 1 k-point for the optics, 30 empty bands): 10 s on 4 vCPUs (AMD EPYC).", "Together these used 6.7 vCPU-minutes."]}}